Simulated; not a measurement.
{"formula": "Rb2RuCl5", "space_group": "P4/mmm", "property": "band gap", "method": {"name": "HSE06, without phonons or spin–orbit coupling", "program": "dft", "known_error": "In our one test on a magnet of a 4d or 5d metal HSE06's gap was about 2 eV wider than the measured one, and in 44 magnetic insulators of 3d metals it missed by 0.7 eV on average."}, "notes": ["Whether the gap is direct is judged in the zone of the magnetic cell, which is twice as large as the crystal's primitive cell and folds its bands.", "The remaining notes are on the crystal's structure and ground state.", "Without a U, r²SCAN+rVV10 can turn an insulating oxide or halide with moments into a metal.", "r²SCAN+rVV10 can give a metal moments that are too large, or that the real one lacks, and can choose the wrong order."], "caution": "The crystal's structure or ground state is in some doubt; see the notes after the results.", "structure": {"cell": {"a": 6.928, "c": 4.818}, "sites": [["Rb", "2e", 0, 0.5, 0.5], ["Ru", "1a", 0, 0, 0], ["Cl", "1b", 0, 0, 0.5], ["Cl", "4j", 0.2412, 0.2412, 0]], "relaxed_in": "r²SCAN+rVV10", "starting_structure": "a calculated one from the Open Quantum Materials Database"}, "values": {"band_gap_eV": 1.34, "gap_type": "indirect", "least_direct_gap_eV": 1.82}, "ground_state": {"method": "r²SCAN+rVV10", "program": "dft", "energy_above_hull_meV_per_atom": 56, "band_gap_eV": 0.0, "magnetic_order": "antiferromagnetic"}, "notes_on_the_results": {"notes": ["The structure was relaxed as a metal's, since r²SCAN+rVV10 leaves it no gap.", "The remaining notes are on the crystal's structure and ground state.", "The ground state leaves out spin–orbit coupling, which is strong on Ru, and can change or remove the moments, and with them the order and any gap."]}, "run_times": {"this_property": ["HSE06 single point (16 atoms, 32 k-points, spin-polarised): 52 s on 16 vCPUs (Intel Xeon)."]}}